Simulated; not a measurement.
{"formula": "AgS2O6F2", "space_group": "P2_1/c", "property": "electronic permittivity and Born charges", "method": {"name": "HSE06 perturbation theory, with the ions held, on the structure from r²SCAN, in its magnetic order", "program": "dft", "known_error": "In our tests of HSE06 on 15 magnetic insulators, beside four in which it gave no value or didn't finish, the electronic permittivity was typically 6% from the measured one, and no crystal's mean error was much over 10%, except in two compounds of Eu, whose values were 20 and 51% too high, but no tested crystal had a moment on a 4d or 5d metal."}, "notes": ["The indices and the reflectance, at normal incidence, hold well below the gap and above the vibrations, and the polarisability is by Clausius and Mossotti's relation. A single permittivity is a mean over directions, and the single index and the reflectance follow from the mean electronic permittivity. The principal indices are listed lowest first, and the birefringence is their spread.", "Tensors have x along a and y in the plane of a and b, and a Born tensor is that of the atom at its site's listed position, with a row for each direction of the field. An element's sites are numbered in the structure's order.", "The structure's stability wasn't tested in HSE06.", "The remaining notes are on the crystal's structure and ground state.", "r²SCAN can choose the wrong magnetic order, or give one to a crystal that really has none."], "caution": "Some of these results are doubtful; see the notes after them.", "structure": {"cell": {"a": 10.24, "b": 7.819, "c": 8.965, "beta": 113.46}, "sites": [["Ag", "2a", 0, 0, 0], ["Ag", "2d", 0.5, 0, 0.5], ["S", "4e", 0.1467, 0.2193, 0.3306], ["S", "4e", 0.344, 0.7344, 0.2034], ["O", "4e", 0.0255, 0.2045, 0.174], ["O", "4e", 0.1465, 0.1186, 0.9108], ["O", "4e", 0.2101, 0.6906, 0.6798], ["O", "4e", 0.282, 0.1744, 0.3311], ["O", "4e", 0.3515, 0.6641, 0.0567], ["O", "4e", 0.4709, 0.6641, 0.7957], ["F", "4e", 0.114, 0.0833, 0.4392], ["F", "4e", 0.3585, 0.5747, 0.3134]], "relaxed_in": "r²SCAN", "starting_structure": "a calculated one from the Materials Project"}, "values": {"electronic_permittivity": 2.88, "refractive_index": 1.7, "principal_refractive_indices": [1.579, 1.719, 1.789], "birefringence": 0.21, "reflectance_below_the_gap": 0.067, "electronic_polarisability_Å3_per_formula_unit": 15.2, "electronic_permittivity_tensor": [[2.63, 0, -0.28], [0, 2.95, 0], [-0.28, 0, 3.07]], "born_charges_e": [{"site": "Ag1", "mean": 2.58, "tensor": [[2.26, 0.1, -0.24], [0.74, 2.7, 0.09], [-0.6, 0.2, 2.79]]}, {"site": "Ag2", "mean": 2.6, "tensor": [[2.31, 0.14, -0.06], [0.65, 2.76, 0.26], [-0.48, 0.13, 2.72]]}, {"site": "S1", "mean": 3.87, "tensor": [[2.99, -1.3, -0.68], [0.72, 3.86, 1.76], [1.09, 0.48, 4.76]]}, {"site": "S2", "mean": 3.9, "tensor": [[3.33, -0.44, -1.26], [0.85, 3.99, 1.67], [1.38, 1.22, 4.37]]}, {"site": "O1", "mean": -1.45, "tensor": [[-0.77, 0.17, -0.05], [-0.38, -0.99, -1.25], [-0.84, -0.55, -2.6]]}, {"site": "O2", "mean": -1.61, "tensor": [[-1.07, -1.09, 0.7], [-0.47, -2.2, 1.28], [0.17, 1.1, -1.56]]}, {"site": "O3", "mean": -1.28, "tensor": [[-1.72, -0.58, 0], [-0.34, -1.05, 0.22], [-0.47, 0.01, -1.08]]}, {"site": "O4", "mean": -1.28, "tensor": [[-1.75, 0.72, -0.09], [0.21, -1.06, -0.18], [-0.37, -0.04, -1.04]]}, {"site": "O5", "mean": -1.61, "tensor": [[-1.33, 0.67, 1.14], [0.49, -1.47, -1.4], [0.43, -1.0, -2.04]]}, {"site": "O6", "mean": -1.47, "tensor": [[-0.91, 0.01, -0.1], [0.88, -1.68, 1.15], [-1.08, 1.22, -1.83]]}, {"site": "F1", "mean": -0.82, "tensor": [[-0.56, -0.08, 0.21], [-0.33, -0.93, 0.25], [0.25, 0.45, -0.95]]}, {"site": "F2", "mean": -0.83, "tensor": [[-0.51, -0.19, 0.26], [-0.17, -1.2, 0.38], [-0.02, 0.26, -0.78]]}]}, "ground_state": {"method": "r²SCAN", "program": "dft", "energy_above_hull_meV_per_atom": 0, "magnetic_order": "ferromagnetic", "kind_of_order_is_decided_in_this_method": false}, "notes_on_the_results": {"notes": ["Where the gap without exact exchange is narrow or closed, as it is here, HSE06's electronic permittivity can be far off.", "The remaining notes are on the crystal's structure and ground state.", "The magnetic order is undecided, since the lowest states are too close to rank with confidence.", "Without a U, the gap in r²SCAN of a compound with moments on an open d shell can be several times too narrow."]}, "run_times": {"this_property": ["HSE06 single point (44 atoms, 18 k-points, spin-polarised): 2.2 min on 16 vCPUs (AMD EPYC).", "HSE06 DFPT permittivity and Born charges with their ground state (44 atoms, 18 k-points, further k-points of its own for the field's response, spin-polarised): 21 min on 32 vCPUs (AMD EPYC).", "Together these used 12 vCPU-hours."]}}